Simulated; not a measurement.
{"formula": "Mg8Pt2In", "space_group": "C2/m", "property": "optical response and colour of a metal", "method": {"name": "r²SCAN", "program": "dft", "known_error": "In our tests on 21 metals, its reflectance near 633 nm missed the measured one by 4 percentage points in the median, but by 19 to 28 in copper, TiN and AuAl₂, and in an earlier test by 38 in VN."}, "notes": ["The spectrum is that of independent particles, without local fields or spin–orbit coupling. The free electrons' damping isn't calculated, but taken as 0.1 eV. The transitions between bands are smeared by 0.1 eV, and their lifetimes, which would smooth peaks and dips, are left out.", "A reflectance is a flat surface's at normal incidence, and the colour is that of its mirror reflection in daylight. They and ε are means over polarisations. The film is free-standing and has that mean ε, and the sunlight is AM1.5G. The sphere is far smaller than the wavelength, and a value for a range is a mean over photon energy.", "The lowest plasmon is taken as the first energy at which ε₁ rises through zero with an ε₂ under 2, or under 5 if that zero is sharp. The strongest peak of energy loss can lie far higher. Over 8 eV ε₁ often grazes zero, so the plasmon can be many eV wide, and another zero could have counted. Its energy hasn't been tested against measurement."], "structure": {"cell": {"a": 8.112, "b": 11.967, "c": 4.951, "beta": 103.53}, "sites": [["Mg", "4g", 0, 0.2516, 0], ["Mg", "4i", 0.384, 0, 0.1995], ["Mg", "8j", 0.1931, 0.1332, 0.5748], ["Pt", "4h", 0, 0.3185, 0.5], ["In", "2a", 0, 0, 0]], "relaxed_in": "r²SCAN", "starting_structure": "a calculated one from the Alexandria database"}, "values": {"unscreened_plasma_energy_of_free_electrons_eV": 5.09, "least_unscreened_plasma_energy_over_polarisations_eV": 4.47, "polarisation_of_plasmon_and_onset": "in the direction in which the crystal conducts best", "lowest_plasmon_eV": 10.36, "interband_onset_eV": null, "reflectance_percent": {"450 nm": 78, "550 nm": 78, "633 nm": 77, "650 nm": 78}, "permittivity_at_633_nm": {"ε1": -21, "ε2": 18}, "interband_ε2": {"0.5 eV": 99, "0.75 eV": 69, "1 eV": 54, "1.25 eV": 44, "1.5 eV": 30, "2 eV": 17, "3 eV": 4.9, "5 eV": 2.7}, "plasmonic_quality_−ε1/ε2_at_633_nm": 1.2, "colour_CIELAB": {"L*": 91, "a*": 0, "b*": 0, "C*": 1}, "sunlight_absorbed_by_an_opaque_piece_percent": 22, "daylight_through_a_10_nm_film_percent": 23, "width_of_hyperbolic_range_eV": 0.0, "absorption_of_a_small_sphere_in_water_um2_per_um3": {"400 to 700 nm": 13, "700 to 1350 nm": 2.7}, "mean_interband_ε2_from_800_to_2500_nm": 56}, "ground_state": {"method": "r²SCAN", "program": "dft", "energy_above_hull_meV_per_atom": 53, "magnetic_order": "none"}, "notes_on_the_results": {"notes": ["The free electrons' plasma energy is 5.09 eV (5.7 at 32° from c, 5.0 along b and 4.5 at 45° from a). The plasmon is given for light polarised in the direction in which the crystal conducts best. With the transitions between bands, the lowest plasmon lies at 10.36 eV, where that polarisation's ε₁ rises through zero and ε₂, with the free electrons' part, is 0.67.", "For light polarised in the direction in which the crystal conducts best, the ε₂ of the transitions between bands is already over 1 at 0.3 eV, the lowest energy that is looked at, so no onset is given. A clear window, in which it stays under 1 just above the plasmon, is looked for only where the plasmon lies under 5 eV.", "At 633 nm, depending on the polarisation, the reflectance runs from 75 to 79%, a contrast of 4 points.", "The absorption of a small sphere of it in water has no strong, clear peak between 0.5 and 5 eV, but rises to 197 μm² per μm³ by 5 eV. The sphere's plasmon needs ε₁ near −3.5 and a small ε₂."]}, "run_times": {"this_property": ["r²SCAN single point with independent-particle optics (11 atoms, 288 k-points, 144 bands, k·p interpolation between the k-points): 54 s on 16 vCPUs (AMD EPYC)."]}}